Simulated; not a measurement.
{"step": "MoO(OH)I2* + H* → MoOI2* + H2O*", "face": "Mo(321)", "about": "Part of a network of reactions for the thermal atomic layer deposition of Mo on itself. The slab was cut from the crystal at rev-vdW-DF2's lattice (a = 3.149 Å), and is 8.2 Å thick, with its lowest 45% of atoms held. It has narrow (110) terraces, between close-packed steps. In rev-vdW-DF2's tests of this slab with Cl, CO and an adatom, a finer k-mesh than the energies' moved an energy of adsorption by up to 0.02 eV (0.9%), a wider cell (where the site was the same) by 0.010 eV (0.5%), and more held layers by 0.007 eV (0.4%), where the percentages are of those energies' mean size.", "method": "Plane-wave PAW DFT in our DFT code. rev-vdW-DF2 made the structures and vibrations, from starts that learned potentials proposed, and r²SCAN+rVV10, optB88-vdW and RPBE are single points on those structures. optB88-vdW is close kin to rev-vdW-DF2, so their agreement shows little, and RPBE has no dispersion, so it binds large fragments too weakly. A star marks what is adsorbed. Each fragment is alone in its cell on a clean face, where a film that grows is crowded and rough. Energies are electronic, with no zero-point energy unless they say so. The slab is Mo66, with its lowest 30 atoms held, in a cell of 1.11 nm² by 25 Å, with a dipole correction. Its k-mesh is 2×2 shifted for structures and 3×3 for energies, which are extrapolated from a Gaussian smearing of 0.2 eV. Each energy had a search for lower electronic states. rev-vdW-DF2's also tested for a magnet, and the other methods have spin only where it found one. Wavenumbers are with the slab held still, so by the reduced mass the stretch of a bond to one of its atoms is too low, by up to about half where that atom is much the lighter. Reactants and products are each at their lowest found, and apart, from runs that aren't among those timed here. Atoms count as bonded within 1.22 times the sum of their covalent radii plus 0.1 Å, and hollows of different stacking aren't told apart.", "search": "The learned potential PET-MAD began 36 scans and 80 guesses with the bonds half made, and refined the lowest, which it also tried at 24 other places. Another learned potential climbed from 32 copies of the lowest tops. A second search began from a low pose of MoO(OH)I2* that DFT had relaxed. DFT tried 2 of the lowest paths, and a lower one may exist. Moves between sites and conformers are taken to be faster than the step. One calculator jumped between all these structures, which is the likely cause of any warning on its trajectory's energy.", "known_errors": ["Against 15 barriers of small molecules on Ru, Rh, Ir and NiAl, derived from measurements (three are those of functionals that match molecular beams, one of them RPBE), the mean absolute error was 0.41 eV (46% of the mean size) in rev-vdW-DF2, 0.50 (55%) in r²SCAN+rVV10, 0.35 (39%) in optB88-vdW and 0.16 (18%) in RPBE. On average rev-vdW-DF2 put the 7 from the gas 0.56 eV (77%) too low, the 5 splittings on the surface 0.29 eV (31%) too low and the 3 recombinations 0.28 eV (22%) too high. In rev-vdW-DF2, 29 differences between them of over 0.2 eV (0.87 on average) were 58% off, and 86% had the right sign. So rev-vdW-DF2 missed our pass mark (0.2 eV and 25%, with differences under 50% off and 85% right in sign). RPBE met it. Trends between faces are barely tested. No measured case had a halogen, a precursor or a large ligand, or was on Mo or a silicide.", "In all 26 whole reactions that were checked against tabulated enthalpies (of metal halides, carbonyls and RuO₄), all four methods put the way from the gaseous precursor to the film too far uphill, by a mean 1.6 to 1.9 eV a molecule (47% to 57% of the mean size). Their spread doesn't show this error, and how it's shared among the steps is unknown.", "A random 162 steps were searched again on PET-MAD alone, about three times as hard and from another seed. In rev-vdW-DF2 its top was over 0.1 eV lower (about 14% of a typical barrier) in 24, and that much higher in 11. Only 10 of the lower ones were converged saddles that lead to the products, and those were at most 0.5 eV lower.", "As a test of the program alone, VASP made r²SCAN+rVV10 single points on the same structures for 1099 steps of smaller fragments without spin. Its barriers differed from our DFT code's by a mean 0.004 eV (0.6% of their mean size), and by at most 0.03."], "outcome": "On the lowest proposed path DFT couldn't converge this step's saddle, so the barrier is only an estimate, which may be too high or too low. The top is no stationary point: DFT relaxed it with its reacting coordinates held where PET-MAD's path was highest, and with springs on any other bond within the adsorbate that was about to part. Its distances from the slab were held too, as a first relaxation slid away from that point or was otherwise unsound. ", "reaction_energy_eV": {"rev-vdW-DF2": 1.08, "r²SCAN+rVV10": 1.19, "optB88-vdW": 1.15, "RPBE": 0.92, "range": "0.27 eV, 25% of their mean size (0.11 eV without RPBE)", "signs": "agree"}, "in_rev-vdW-DF2": {"apart": {"MoO(OH)I2*": "Mo to 6 Mo; I to 3 Mo; I to 2 Mo; O to 1 Mo; O to 2 Mo", "H*": "H to 2 Mo", "MoOI2*": "Mo to 6 Mo; I to 3 Mo (×2); O to 2 Mo", "H2O*": "O to 1 Mo"}, "at_the_top": {"bonds_to_the_slab_Å": {"Mo1–Mo(s)": [2.58, 2.71, 2.77, 2.96, 3.04, 3.28], "I2–Mo(s)": [2.91, 2.93, 2.94], "I3–Mo(s)": [2.82, 2.87], "O4–Mo(s)": [2.34], "O6–Mo(s)": [1.99, 2.07]}, "own_bonds_Å": {"Mo1–I2": 3.06, "Mo1–I3": 2.92, "Mo1–O4": 2.26, "O4–H5": 0.98, "Mo1–O6": 2.06}, "bader_charge_e": -1.66, "bader_charges_e": {"Mo1": 0.7, "I2": -0.43, "I3": -0.41, "O4": -1.14, "H5": 0.55, "O6": -1.08, "H7": 0.15}, "work_function_eV": {"clean": 4.45, "with_it": 4.04}, "d_band_centre_of_the_bonded_atoms_when_clean_eV": -0.19, "largest_move_of_a_slab_atom_Å": 0.25, "wavenumbers_cm-1": "1328i 17 54 65 79 99 110 113 147 152 221 256 330 358 419 485 513 562 623 1071 3527"}}, "doubts": ["Some of these results are doubtful; see the notes after them."], "notes_on_the_results": {"doubts": ["MoO(OH)I2* is 0.19 eV higher in rev-vdW-DF2 in the lowest pose found with no bond past the usual limit.", "MoOI2* is 0.18 eV higher in rev-vdW-DF2 in the lowest pose found with no bond past the usual limit."]}, "run_times": ["a search for a fragment's poses with the learned potential PET-MAD (72 atoms): 421 s on 16 vCPUs (Intel Xeon).", "a search for a step's saddles with the learned potential PET-MAD, 2 runs (73 atoms): 2,608 to 2,948 s each on 16 vCPUs (AMD EPYC, Intel Xeon).", "rev-vdW-DF2 search for a saddle and its ends in our DFT code, with the learned potential PET-MAD choosing the steps, 3 runs (73 atoms): 3,079 to 3,385 s each on 16 vCPUs (AMD EPYC, Intel Xeon).", "rev-vdW-DF2 relaxation of a slab in our DFT code (66 atoms): 29 s on 16 vCPUs (AMD EPYC).", "rev-vdW-DF2 single point on a slab in our DFT code, with a search for lower electronic states, 3 runs (66 to 73 atoms): 16 to 301 s each on 16 vCPUs (AMD EPYC).", "r²SCAN+rVV10 single point on a slab in our DFT code, with a search for lower electronic states, 2 runs (66 to 73 atoms): 117 to 154 s each on 16 vCPUs (AMD EPYC).", "optB88-vdW single point on a slab in our DFT code, with a search for lower electronic states, 2 runs (66 to 73 atoms): 36 to 150 s each on 16 vCPUs (AMD EPYC, Intel Xeon).", "RPBE single point on a slab in our DFT code, with a search for lower electronic states, 2 runs (66 to 73 atoms): 34 to 129 s each on 16 vCPUs (AMD EPYC).", "searches for saddles and their ends with a learned potential, and not DFT (73 atoms): 8 s on one shared H100.", "rev-vdW-DF2 relaxation of a held top in our DFT code, with the learned potential PET-MAD choosing the steps (73 atoms): 60 s on 16 vCPUs (AMD EPYC).", "rev-vdW-DF2 force constants of an adsorbate by finite differences in our DFT code, 2 runs (73 atoms): 403 to 617 s each on 16 vCPUs (AMD EPYC)."]}